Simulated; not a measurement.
{"material": "amorphous SiO₂/largely crystalline HfO₂ with an oxide layer of 50% Ba and 50% V", "family": "dipole layers between amorphous silica and largely crystalline hafnia", "design": {"dopant": "Ba", "codopant": "V", "share": 50}, "added_cations_1e14_per_cm2": {"Ba": 3.63, "V": 3.63}, "method": "Learned potentials made this structure. NEP89 quenched the two films, and PET-MAD relaxed them, and then, with every mass set to 25 u, melted the middle of the stack at 5000 K, held it at 3200 K for 4.5 ps, cooled it to 1400 K in 9 ps and then to 100 K, and relaxed it. r²SCAN at 500 eV (PAW, Γ point, dipole correction) then relaxed it for up to 12 steps, towards 0.12 eV/Å. Atoms tagged 0 stayed where the potentials put them, and those tagged 2 moved as one body. The undoped stacks' and crystalline oxides' values were calculated beforehand in the DFT code, with the same PAW files. A threshold shift is the vacuum step of a blank, which is the same stack with a layer of HfO₂, less this stack's.", "check_against_measurements": "This method missed its check: for six elements, differences between mean shifts were 0.32 V off, where 0.25 was allowed and predicting no change gives 0.44. That supports a large change's direction, and not its size. The other quantities are unchecked. No measured shift was compared for Ba. No measured shift was compared for V.", "limits": "There is no silicon channel, gate metal or fixed charge, and the layer was put at the interface by hand. The potentials have no explicit long-range electrostatics. PET-MAD's energies favour large dipoles more than r²SCAN's do, so it probably exaggerates differences between layers. The slab's free faces can set its gap. The melt's height is fixed by an assumed volume for each oxide, which the added thickness mostly repeats.", "note": "This is one small glass. Its step scatters from glass to glass by 0.6 to 1.2 V, depending on the layer, so only the mean of many is a prediction. A state's shares are as the DFT code divides it among the atoms, and another division would give other shares.", "zero_of_the_shifts": "The blank only adds HfO₂ to HfO₂, which should shift nothing, yet its vacuum step lies 0.26 ± 0.05 V from that of the stack with no layer, for an unknown cause. So the zero of these shifts is unsure by about that much, and those from the blank were mostly more negative than the measured ones.", "threshold_shift_of_all_cells_V": {"mean": -0.621, "standard_error": 0.083, "cells": 127, "mean_from_the_stack_with_no_layer": -0.362}, "r2SCAN": {"vacuum_step_hafnia_less_silica_eV": -1.025, "slab_gap_eV": 2.146, "highest_filled_state_shares": {"O": 0.94, "Si": 0.04, "Hf": 0.0, "Ba": 0.02, "V": 0.0}, "lowest_empty_state_shares": {"O": 0.27, "Si": 0.01, "Hf": 0.01, "Ba": 0.0, "V": 0.7}, "threshold_shift_V": -0.567, "largest_force_left_eV_per_angstrom": 0.118, "dopants": {"Ba": {"effective_coordination_number": 5.18, "oxygen_bond_angstrom": 2.69, "share_of_its_oxygens_on_Si": 0.39, "share_of_its_oxygens_on_Hf": 0.52}, "V": {"effective_coordination_number": 3.63, "oxygen_bond_angstrom": 1.706, "share_of_its_oxygens_on_Si": 0.27, "share_of_its_oxygens_on_Hf": 0.4}}, "Si_O_Si_bridges": 43, "oxygens_on_one_Si": 10, "O_O_bonds": 0}, "structure_from_the_learned_potentials": {"cell_angstrom": [10.5, 10.5, 30.0], "elements": "O O O Si O O Si O O Si Si Si O O Si Si O Si O Si O Si Si Si O O Si O Si O O O Si Si O O Si O O Si O O Si O O O O O O O O O O Si O Si Si O O Si O O O O O O O O Si O O O O O O O Hf Hf Hf Hf Hf Hf O Hf O Hf O O O O Hf O Hf O O O Hf O O Hf O O O O O O Hf Hf O O O O Hf Hf O O O O O O O O O O Hf O O O O O Hf Hf Hf Hf O Hf O Hf O O O O O Hf Ba Ba O O O O O O V O Ba V O Ba O O O O V V O O", "tags": "1001000010000011101111011111001000101000010000101111001100011000011101012112222121111112122211222211221111112121212121112122212122112222121212211111111111111111111111", "positions_angstrom": [[1.367, 8.667, 13.158], [1.394, 6.51, 7.558], [8.62, 4.161, 5.301], [1.399, 4.017, 11.795], [8.257, 10.079, 8.84], [5.277, 7.773, 5.772], [3.845, 8.242, 6.34], [9.301, 0.424, 6.739], [3.958, 1.628, 12.215], [4.896, 7.31, 9.051], [1.675, 0.043, 8.926], [8.517, 4.153, 8.429], [9.757, 8.275, 7.472], [2.667, 0.768, 7.889], [7.458, 0.635, 9.898], [5.093, 2.757, 12.586], [8.754, 6.191, 12.217], [6.628, 7.547, 6.626], [4.466, 5.919, 9.803], [2.945, 1.604, 10.958], [3.882, 2.209, 9.818], [5.813, 8.938, 11.506], [4.367, 3.67, 6.343], [4.806, 9.682, 14.417], [8.547, 1.159, 11.046], [0.121, 4.685, 11.087], [9.044, 4.907, 11.274], [3.666, 8.58, 14.866], [2.022, 5.938, 6.176], [6.277, 7.185, 8.193], [6.609, 2.029, 9.57], [3.202, 4.806, 6.209], [3.911, 0.792, 6.879], [8.727, 9.536, 7.39], [5.145, 3.97, 11.5], [3.847, 7.892, 7.944], [8.147, 2.106, 12.316], [3.892, 2.138, 5.921], [4.679, 3.568, 7.933], [0.535, 7.675, 8.279], [0.061, 2.708, 6.47], [8.559, 8.025, 14.099], [7.195, 4.681, 5.971], [7.486, 8.92, 6.559], [1.434, 8.998, 8.522], [0.747, 5.16, 5.459], [9.161, 1.758, 13.561], [3.81, 9.864, 6.098], [10.497, 7.254, 9.718], [4.69, 3.366, 14.025], [5.06, 9.442, 12.832], [4.647, 6.416, 12.492], [7.202, 4.192, 7.509], [10.064, 4.243, 6.12], [6.491, 10.226, 10.789], [4.268, 5.394, 11.364], [5.148, 2.332, 8.861], [7.341, 6.294, 5.91], [0.371, 0.977, 8.725], [7.679, 7.04, 13.142], [2.267, 0.193, 10.447], [2.702, 7.331, 5.586], [9.688, 4.899, 7.572], [8.979, 2.593, 8.545], [5.714, 4.137, 5.493], [2.694, 4.92, 11.611], [4.949, 8.362, 10.28], [8.298, 4.87, 9.848], [9.943, 1.676, 7.594], [2.895, 3.137, 16.536], [5.21, 1.019, 7.875], [6.115, 9.497, 15.362], [9.962, 0.902, 24.699], [9.899, 2.22, 20.32], [1.352, 1.08, 14.071], [1.213, 3.295, 22.683], [2.965, 4.712, 23.165], [1.213, 2.05, 24.271], [8.218, 7.294, 24.274], [1.336, 2.528, 17.553], [6.465, 4.714, 23.164], [8.36, 3.651, 20.568], [4.975, 9.579, 18.725], [7.328, 6.222, 18.442], [6.439, 9.595, 21.146], [4.463, 2.285, 15.747], [7.989, 4.197, 18.605], [8.224, 8.544, 22.692], [2.796, 4.468, 20.994], [1.214, 5.823, 22.884], [9.965, 9.959, 23.177], [1.216, 8.544, 22.691], [1.144, 3.302, 20.547], [8.606, 6.382, 16.626], [9.968, 8.591, 24.654], [2.964, 8.593, 24.647], [8.214, 2.048, 24.269], [2.962, 3.345, 24.64], [6.545, 4.623, 21.047], [6.349, 2.799, 18.289], [9.963, 3.344, 24.645], [4.713, 0.574, 22.88], [1.227, 8.829, 18.576], [0.092, 2.716, 15.847], [9.546, 9.865, 20.807], [0.928, 9.262, 15.883], [4.798, 8.524, 20.485], [4.686, 4.909, 20.263], [4.716, 5.827, 22.876], [4.714, 2.673, 19.548], [6.462, 3.344, 24.635], [0.95, 4.066, 18.667], [2.962, 9.961, 23.173], [8.071, 8.439, 20.581], [2.969, 6.15, 24.693], [7.392, 1.972, 20.001], [8.216, 0.571, 22.885], [6.072, 3.365, 16.34], [10.086, 4.669, 21.074], [2.069, 1.876, 19.465], [2.964, 0.904, 24.696], [7.817, 9.508, 18.888], [1.212, 0.572, 22.886], [4.711, 3.301, 22.681], [6.464, 9.962, 23.173], [8.882, 6.876, 19.59], [6.466, 6.151, 24.692], [1.772, 6.715, 14.941], [8.22, 3.295, 22.683], [8.216, 5.824, 22.881], [3.811, 0.839, 19.208], [6.506, 9.973, 17.374], [4.712, 2.05, 24.265], [4.717, 7.297, 24.271], [9.965, 6.149, 24.697], [9.966, 4.71, 23.169], [2.53, 0.478, 17.469], [1.216, 7.296, 24.275], [5.566, 4.986, 18.49], [6.467, 8.593, 24.645], [3.406, 10.06, 20.764], [4.715, 8.549, 22.689], [6.462, 0.904, 24.693], [8.883, 0.714, 19.331], [10.01, 8.803, 11.454], [1.094, 6.904, 20.294], [6.909, 6.21, 14.283], [6.576, 2.024, 12.732], [3.829, 6.774, 20.228], [7.635, 1.207, 17.617], [0.898, 3.711, 13.349], [4.23, 0.64, 14.726], [1.889, 8.315, 14.663], [6.398, 7.277, 19.928], [8.212, 4.105, 15.271], [0.31, 2.258, 14.19], [1.648, 2.541, 11.183], [4.366, 5.929, 14.931], [8.42, 3.689, 12.151], [6.493, 7.605, 17.051], [5.114, 1.196, 17.447], [7.035, 7.964, 11.966], [7.889, 7.755, 15.846], [1.111, 9.974, 17.443], [8.491, 9.13, 16.467], [10.457, 0.762, 17.901]]}, "structure_after_r2SCAN": {"cell_angstrom": [10.5, 10.5, 30.0], "elements": "O O O Si O O Si O O Si Si Si O O Si Si O Si O Si O Si Si Si O O Si O Si O O O Si Si O O Si O O Si O O Si O O O O O O O O O O Si O Si Si O O Si O O O O O O O O Si O O O O O O O Hf Hf Hf Hf Hf Hf O Hf O Hf O O O O Hf O Hf O O O Hf O O Hf O O O O O O Hf Hf O O O O Hf Hf O O O O O O O O O O Hf O O O O O Hf Hf Hf Hf O Hf O Hf O O O O O Hf Ba Ba O O O O O O V O Ba V O Ba O O O O V V O O", "tags": "1001000010000011101111011111001000101000010000101111001100011000011101012112222121111112122211222211221111112121212121112122212122112222121212211111111111111111111111", "positions_angstrom": [[1.626, 8.454, 13.052], [1.394, 6.51, 7.558], [8.62, 4.161, 5.301], [1.444, 3.989, 11.732], [8.257, 10.079, 8.84], [5.277, 7.773, 5.772], [3.845, 8.242, 6.34], [9.301, 0.424, 6.739], [4.087, 1.541, 12.138], [4.896, 7.31, 9.051], [1.675, 0.043, 8.926], [8.517, 4.153, 8.429], [9.757, 8.275, 7.472], [2.667, 0.768, 7.889], [7.485, 0.638, 9.897], [5.171, 2.724, 12.498], [8.921, 6.195, 12.164], [6.628, 7.547, 6.626], [4.487, 5.922, 9.797], [2.997, 1.552, 10.948], [3.85, 2.203, 9.772], [5.888, 8.898, 11.459], [4.367, 3.67, 6.343], [4.956, 9.63, 14.373], [8.599, 1.179, 11.005], [0.185, 4.608, 10.941], [9.133, 4.902, 11.217], [3.86, 8.507, 14.877], [2.022, 5.938, 6.176], [6.277, 7.185, 8.193], [6.603, 2.016, 9.576], [3.202, 4.806, 6.209], [3.911, 0.792, 6.879], [8.727, 9.536, 7.39], [5.19, 3.912, 11.387], [3.847, 7.892, 7.944], [8.229, 2.119, 12.287], [3.892, 2.138, 5.921], [4.679, 3.568, 7.933], [0.535, 7.675, 8.279], [0.061, 2.708, 6.47], [8.678, 8.093, 13.936], [7.195, 4.681, 5.971], [7.486, 8.92, 6.559], [1.434, 8.998, 8.522], [0.747, 5.16, 5.459], [9.255, 1.73, 13.508], [3.81, 9.864, 6.098], [10.51, 7.247, 9.718], [4.715, 3.349, 13.908], [5.151, 9.357, 12.799], [4.728, 6.303, 12.511], [7.202, 4.192, 7.509], [10.064, 4.243, 6.12], [6.554, 10.212, 10.802], [4.316, 5.346, 11.34], [5.148, 2.332, 8.861], [7.341, 6.294, 5.91], [0.371, 0.977, 8.725], [7.807, 7.037, 13.041], [2.288, 0.157, 10.44], [2.702, 7.331, 5.586], [9.688, 4.899, 7.572], [8.979, 2.593, 8.545], [5.714, 4.137, 5.493], [2.739, 4.883, 11.547], [4.96, 8.376, 10.261], [8.299, 4.874, 9.842], [9.943, 1.676, 7.594], [3.1, 3.166, 16.418], [5.21, 1.019, 7.875], [6.322, 9.485, 15.242], [10.144, 0.934, 24.509], [10.081, 2.255, 20.131], [1.487, 1.084, 13.871], [1.395, 3.327, 22.493], [3.147, 4.744, 22.975], [1.394, 2.081, 24.081], [8.4, 7.326, 24.084], [1.536, 2.543, 17.405], [6.647, 4.745, 22.974], [8.547, 3.677, 20.391], [5.148, 9.611, 18.556], [7.535, 6.274, 18.301], [6.62, 9.638, 20.957], [4.635, 2.263, 15.628], [8.192, 4.243, 18.415], [8.406, 8.575, 22.502], [2.968, 4.504, 20.808], [1.396, 5.854, 22.694], [10.147, 9.99, 22.987], [1.398, 8.576, 22.501], [1.324, 3.329, 20.374], [8.806, 6.468, 16.484], [10.15, 8.622, 24.464], [3.146, 8.624, 24.457], [8.396, 2.079, 24.079], [3.144, 3.377, 24.45], [6.741, 4.664, 20.846], [6.534, 2.864, 18.126], [10.145, 3.375, 24.455], [4.895, 0.606, 22.69], [1.469, 8.816, 18.361], [0.268, 2.673, 15.74], [9.735, 9.907, 20.62], [1.116, 9.295, 15.691], [4.983, 8.55, 20.307], [4.866, 4.921, 20.087], [4.898, 5.858, 22.686], [4.889, 2.741, 19.378], [6.644, 3.375, 24.445], [1.126, 4.083, 18.486], [3.144, 9.992, 22.983], [8.257, 8.488, 20.413], [3.151, 6.181, 24.503], [7.571, 2.015, 19.807], [8.398, 0.602, 22.695], [6.25, 3.375, 16.149], [10.27, 4.7, 20.884], [2.262, 1.898, 19.31], [3.146, 0.936, 24.506], [7.999, 9.556, 18.717], [1.394, 0.604, 22.696], [4.893, 3.332, 22.491], [6.645, 9.993, 22.983], [9.082, 6.919, 19.427], [6.648, 6.182, 24.502], [1.948, 6.643, 14.996], [8.402, 3.327, 22.493], [8.398, 5.855, 22.691], [4.005, 0.871, 19.06], [6.699, 10.032, 17.235], [4.894, 2.082, 24.075], [4.899, 7.328, 24.081], [10.146, 6.18, 24.507], [10.147, 4.742, 22.979], [2.748, 0.493, 17.3], [1.398, 7.327, 24.085], [5.762, 5.021, 18.312], [6.649, 8.624, 24.455], [3.584, 10.09, 20.597], [4.897, 8.58, 22.499], [6.643, 0.935, 24.503], [9.08, 0.753, 19.139], [10.178, 8.832, 11.476], [1.281, 6.903, 20.086], [7.084, 6.223, 14.22], [6.661, 2.032, 12.697], [4.024, 6.793, 20.019], [7.848, 1.259, 17.428], [0.899, 3.751, 13.284], [4.376, 0.586, 14.669], [2.095, 8.217, 14.597], [6.594, 7.328, 19.764], [8.476, 4.178, 15.238], [0.417, 2.232, 14.078], [1.707, 2.477, 11.231], [4.573, 5.85, 14.989], [8.518, 3.701, 12.13], [6.692, 7.66, 16.94], [5.321, 1.236, 17.333], [7.094, 7.876, 11.845], [8.057, 7.832, 15.712], [1.33, 9.985, 17.262], [8.705, 9.194, 16.307], [10.674, 0.751, 17.744]]}, "run_times": ["melt and quench of 2 cells with the learned potential PET-MAD, 64 runs (166 atoms): 2,913 to 5,235 s each on 4 vCPUs (AMD EPYC, Intel Xeon).", "r²SCAN relaxation, 128 runs (166 atoms): 122 to 1,188 s each on 16 vCPUs (AMD EPYC, Intel Xeon).", "HSE06 single point, 4 runs (166 atoms): 581 to 1,053 s each on 16 vCPUs (AMD EPYC)."]}